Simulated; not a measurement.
{"formula": "Nb2Mn", "space_group": "I4/mmm", "property": "optical response and colour of a metal", "method": {"name": "r²SCAN", "program": "dft", "known_error": "In our tests on 21 metals, its reflectance near 633 nm missed the measured one by 4 percentage points in the median, but by 19 to 28 in copper, TiN and AuAl₂, and in an earlier test by 38 in VN."}, "notes": ["The spectrum is that of independent particles, without local fields or spin–orbit coupling. The free electrons' damping isn't calculated, but taken as 0.1 eV. The transitions between bands are smeared by 0.1 eV, and their lifetimes, which would smooth peaks and dips, are left out.", "A reflectance is a flat surface's at normal incidence, and the colour is that of its mirror reflection in daylight. They and ε are means over polarisations. The film is free-standing and has that mean ε, and the sunlight is AM1.5G. The sphere is far smaller than the wavelength, and a value for a range is a mean over photon energy.", "The lowest plasmon is taken as the first energy at which ε₁ rises through zero with an ε₂ under 2, or under 5 if that zero is sharp. The strongest peak of energy loss can lie far higher. Over 8 eV ε₁ often grazes zero, so the plasmon can be many eV wide, and another zero could have counted. Its energy hasn't been tested against measurement."], "values": {"unscreened_plasma_energy_of_free_electrons_eV": 5.66, "least_unscreened_plasma_energy_over_polarisations_eV": 4.62, "polarisation_of_plasmon_and_onset": "across c", "lowest_plasmon_eV": 10.73, "interband_onset_eV": null, "reflectance_percent": {"450 nm": 65, "550 nm": 66, "633 nm": 64, "650 nm": 64}, "permittivity_at_633_nm": {"ε1": 3.3, "ε2": 43}, "interband_ε2": {"0.5 eV": 59, "0.75 eV": 38, "1 eV": 28, "1.25 eV": 31, "1.5 eV": 41, "2 eV": 42, "3 eV": 23, "5 eV": 15}, "colour_CIELAB": {"L*": 85, "a*": -1, "b*": 1, "C*": 1}, "sunlight_absorbed_by_an_opaque_piece_percent": 36, "daylight_through_a_10_nm_film_percent": 10, "width_of_hyperbolic_range_eV": 0.0, "absorption_of_a_small_sphere_in_water_um2_per_um3": {"400 to 700 nm": 8.3, "700 to 1350 nm": 3.4}, "mean_interband_ε2_from_800_to_2500_nm": 37}, "structure": {"cell": {"a": 3.107, "c": 9.688}, "sites": [["Nb", "4e", 0, 0, 0.3445], ["Mn", "2a", 0, 0, 0]], "relaxed_in": "r²SCAN", "starting_structure": "a calculated one from the Alexandria database"}, "ground_state": {"method": "r²SCAN", "program": "dft", "energy_above_hull_meV_per_atom": 82, "magnetic_order": "none"}, "notes_on_the_results": {"notes": ["The free electrons' plasma energy is 5.66 eV (6.1 across c and 4.6 along c). The plasmon is given for light polarised across c, where the crystal conducts best. That polarisation's ε₁ first rises through zero at 1.04 eV, but with an ε₂ of 28 that is too damped to count as a plasmon. The lowest zero that is sharp, or has little loss, is the plasmon at 10.73 eV.", "Up to 8 eV, the mean ε₂ of the transitions between bands has a local peak of 43 at 1.8 eV. For light polarised across c, the ε₂ of the transitions between bands is already over 1 at 0.3 eV, the lowest energy that is looked at, so no onset is given. A clear window, in which it stays under 1 just above the plasmon, is looked for only where the plasmon lies under 5 eV.", "The absorption of a small sphere of it in water has no strong, clear peak between 0.5 and 5 eV, but rises to 31 μm² per μm³ by 5 eV. The sphere's plasmon needs ε₁ near −3.5 and a small ε₂.", "From 2.04 eV to 2.11 eV, ε₁ is negative for one polarisation and positive for another. But to count as hyperbolic it has to be larger in size than ε₂ in both, and no such range is 0.05 eV wide. Within that stretch it comes nearest at 2.07 eV, where ε is 1.3 + 42i across c and −1.0 + 42i along c."]}, "run_times": {"this_property": ["r²SCAN single point with independent-particle optics (3 atoms, 1,200 k-points, 300-point k-mesh for the optics, 53 bands, k·p interpolation between the k-points): 31 s on 4 vCPUs (AMD EPYC)."]}}